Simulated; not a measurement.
{"formula": "ScPtSn", "space_group": "P-62m", "property": "orbital make-up of the electronic states", "method": {"name": "r²SCAN, with Löwdin's projections of the states", "program": "our DFT code", "known_error": "In our tests on 61 crystals, our DFT code and VASP agreed within 0.05 eV on a centre and 1 point on a share nine times in ten, but another choice of orbitals often changes a share by 10 to 60% of itself, and typically moves a centre by 0.1 eV, or by 0.3 for an early metal's d and 0.7 for a metal's p."}, "notes": ["Our DFT code projects the states on free atoms' orbitals, made orthogonal by Löwdin's method, and our own script averages over energy, so counts and shares are approximate.", "A shell's centre is the mean energy of the middle 80% of its filled states, over all its element's atoms, and its marks are the means around their 10% and 90% points. Its count includes its share of the bonds, so a formally empty shell has one too.", "Energies are from the Fermi level, and states are counted down to −12 eV, or −17 for Sc 3d, Sn 5s and Sn 5p. A shell may have gaps between its marks, so its centre is a mean and needn't be a level. Weight in a distant band can pull a mark far out, and the centre too.", "Densities of states are of both spins, and are converged to about 5%, except beside narrow peaks and in dips. Those at the Fermi level are averaged over about 0.1 eV, so beside a steep edge they take in its tail.", "The rest of the states lies in shells that aren't named, such as most elements' outer s, or in no orbital, as between the atoms. Most metals' empty p shells aren't projected on, so their neighbours' counts and shares take in part of that weight.", "The d shell of Sc is wide enough to take in part of the neighbours' states, so its weight in the filled states and at the Fermi level can be too high.", "These states are calculated without spin–orbit coupling, which would split Pt 5d and Sn 5p.", "The remaining notes are on the crystal's structure and ground state.", "A real form can lie above another if it is made at high pressure or temperature. DFT can also misrank two forms, as r²SCAN puts rutile above anatase, and hcp Co above bcc."], "structure": {"cell": {"a": 7.382, "c": 3.723}, "sites": [["Sc", "3f", 0.3954, 0, 0], ["Pt", "1a", 0, 0, 0], ["Pt", "2d", "1/3", "2/3", 0.5], ["Sn", "3g", 0.7296, 0, 0.5]], "relaxed_in": "r²SCAN", "starting_structure": "a calculated one from the Materials Project"}, "values": {"filled_shells": {"Sc 3d": {"electrons_per_atom": 1.8, "centre_eV": -2.5, "lower_mark_eV": -6.1, "upper_mark_eV": -0.4}, "Pt 5d": {"electrons_per_atom": 9.0, "centre_eV": -4.0, "lower_mark_eV": -5.4, "upper_mark_eV": -2.5}, "Sn 5s": {"electrons_per_atom": 1.4, "centre_eV": -8.34, "lower_mark_eV": -10.3, "upper_mark_eV": -3.1}, "Sn 5p": {"electrons_per_atom": 3.0, "centre_eV": -3.64, "lower_mark_eV": -6.6, "upper_mark_eV": -0.9}}, "states_at_the_fermi_level_per_eV_per_atom": 0.32, "mean_states_per_eV_per_atom_in_ranges_from_the_fermi_level": {"−1.5 to 0 eV": 0.45, "−0.3 to 0 eV": 0.32, "0 to 0.3 eV": 0.29, "0 to 1.5 eV": 0.65}, "shares_at_the_fermi_level_percent": {"Sc 3d": 44, "Sn 5p": 24, "Pt 5d": 14, "Sn 5s": 3, "the rest": 16}, "states_at_the_fermi_level_per_eV_per_atom_of_its_element": {"Sc 3d": 0.42, "Pt 5d": 0.13, "Sn 5s": 0.025, "Sn 5p": 0.23}}, "ground_state": {"method": "r²SCAN", "program": "our DFT code", "energy_above_hull_meV_per_atom": 36, "magnetic_order": "none"}, "notes_on_the_results": {"notes": ["Within 1.5 eV of the Fermi level the density of states, per eV and atom and averaged over about 0.1 eV, is highest (1.10) at +1.00 eV. Within 1.5 eV of the Fermi level it is lowest (0.26) at +0.30 eV.", "The remaining notes are on the crystal's structure and ground state.", "The crystal lies 36 meV per atom above another structure of this formula, one from OQMD in space group F-43m."]}, "run_times": {"this_property": ["Our DFT code, r²SCAN single point with density of states (9 atoms, 360 k-points, 2,178-point k-mesh for the density of states): 32 s on 16 vCPUs (AMD EPYC)."]}}